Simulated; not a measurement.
{"formula": "C16H14CuIN2S3", "space_group": "P-1", "property": "point defect", "of": {"defect": "N vacancy", "site_is_one_of": [["N", "2i", 0.1749, 0.2622, 0.142], ["N", "2i", 0.2238, 0.5531, 0.7588]]}, "method": {"name": "r²SCAN+rVV10 supercell at one k-point, searched from several starting structures in PBEsol, corrected for its size, and set against HSE06's band edges", "program": "VASP 6.6.1, with our DFT code for the band edges and the permittivity, and pydefect 0.10.1 for the correction", "known_error": "Seven anion vacancies' levels were 0.6 eV from measured ones on average; formation energies were 0.5 eV off for Schottky and Frenkel pairs, nearly all in halides, and a like calculation of neutral oxygen vacancies was 0.8 eV off."}, "notes": ["Charges from +3 to −1 were calculated, in a supercell of 148 atoms whose images lie 11.8 Å apart. There, at one mean-value k-point, away from Γ, VASP relaxed 15 defect structures with PBEsol, and then, with r²SCAN+rVV10, the best at each charge that the defect held. A relaxation stops, often at its first step in the second functional, once it is predicted to gain under 4 meV more in the first or 8 meV in the second, and that gain is counted. One that runs out of steps may have up to 50 meV left. The size correction (after Kumagai and Oba) uses a static permittivity of 3.7 to 4.3 by axis.", "Only the nearest neighbours are listed, so longer bonds may be left out.", "The remaining notes are on the crystal's structure and ground state.", "r²SCAN binds monovalent Cu in halides too weakly against divalent Cu and the metal, by 0.3 to 0.5 eV for each Cu atom in our tests against measurement. So it makes the real CuCl, CuBr and CuI unstable, and halides with less Cu too stable.", "r²SCAN+rVV10 puts Cu's and Ag's filled d levels too high, so such a compound's gap is typically 0.6 to 1.1 eV too narrow, and can close."], "caution": "Some of these results are doubtful; see the notes after them.", "values": {"stable_charges": null, "transition_levels": null, "formation_energy_with_fermi_level_at_valence_band_top_eV": null, "formation_energy_with_fermi_level_in_mid_gap_eV": null}, "structure": {"cell": {"a": 8.14, "b": 10.329, "c": 11.171, "alpha": 74.34, "beta": 73.54, "gamma": 80.7}, "sites": [["N", "2i", 0.1749, 0.2622, 0.142], ["N", "2i", 0.2238, 0.5531, 0.7588], ["H", "2i", -0.0113, 0.1347, 0.1721], ["H", "2i", 0.0637, 0.3458, 0.6554], ["H", "2i", 0.1681, 0.1654, 0.8462], ["H", "2i", 0.1716, 0.6912, 0.5993], ["H", "2i", 0.178, 0.9241, 0.2019], ["H", "2i", 0.2038, 0.1995, 0.389], ["H", "2i", 0.2233, 0.9912, 0.8933], ["H", "2i", 0.2817, 0.344, 0.6453], ["H", "2i", 0.3033, 0.847, 0.7118], ["H", "2i", 0.3045, 0.4079, 0.9031], ["H", "2i", 0.3835, 0.3682, 0.1121], ["H", "2i", 0.3866, 0.5945, 0.2076], ["H", "2i", 0.4069, 0.8285, 0.8727], ["H", "2i", 0.4726, 0.7042, 0.4749], ["Cu", "2i", 0.005, 0.421, 0.1198], ["C", "2i", 0.123, 0.138, 0.1658], ["C", "2i", 0.1928, 0.3227, 0.5972], ["C", "2i", 0.222, 0.1787, 0.5861], ["C", "2i", 0.2227, 0.1373, 0.4794], ["C", "2i", 0.23, 0.0203, 0.1815], ["C", "2i", 0.2522, 0.0676, 0.6889], ["C", "2i", 0.2575, 0.0816, 0.8172], ["C", "2i", 0.2772, 0.9466, 0.6545], ["C", "2i", 0.2736, 0.6304, 0.6397], ["C", "2i", 0.3424, 0.268, 0.1318], ["C", "2i", 0.348, 0.4727, 0.8084], ["C", "2i", 0.405, 0.0272, 0.1689], ["C", "2i", 0.4277, 0.4421, 0.3755], ["C", "2i", 0.4439, 0.6371, 0.5697], ["C", "2i", 0.46, 0.1555, 0.1432], ["C", "2i", 0.4799, 0.5285, 0.2539], ["S", "2i", 0.2073, 0.4465, 0.4464], ["S", "2i", 0.2621, 0.9664, 0.5014], ["S", "2i", 0.4653, 0.1249, 0.8197], ["I", "2i", 0.1339, 0.6532, 0.0545]], "relaxed_in": "r²SCAN+rVV10", "starting_structure": "a measured one from the Crystallography Open Database"}, "ground_state": {"method": "r²SCAN+rVV10", "program": "our DFT code", "energy_above_hull_meV_per_atom": 220, "magnetic_order": "none"}, "notes_on_the_results": {"notes": ["The band edges are HSE06's, by our DFT code, 3.0 eV apart. Aligned by the mean electrostatic potential, HSE06's valence-band top lies 0.76 eV below r²SCAN+rVV10's, and its conduction-band bottom 0.33 eV above r²SCAN+rVV10's, whose gap is 1.89 eV with the supercell's settings. These values leave out spin–orbit coupling, which narrows the ground state's gap by 0.02 eV. Unless it is said below, a deep level stays put while those edges move, so its depth changes by that edge's shift.", "The defect's levels aren't settled, since at a charge of +3, +2 and +1 a run didn't finish or didn't settle.", "The study goes on without counting those runs of the defect, so none of the numbers below is settled. That leaves no calculated state at a charge of +3, +2 and +1, though one there may be stable. It may lie far lower, so any formation energy below may be far too high, and any charge beyond those that were calculated is a guess. As the Fermi level rises through the gap, the defect's charge goes from 0 to −1. (0/−1) lies 1.86 eV above the valence-band top and 1.12 eV below the conduction-band bottom.", "At a charge of 0, with one unpaired electron and 86% of the atoms' spin on three C and one S, one H atom nearby moves 1.1 Å towards the site, and then has 1 C at 1.08 Å, while 3 other H atoms move 0.6 to 0.7 Å, and two C have formed a bond of 1.46 Å. At a charge of −1, one H atom nearby moves 1.2 Å towards the site, and then has 1 C at 1.09 Å, while 2 other H atoms move 0.6 to 0.8 Å, and two C have formed a bond of 1.41 Å.", "Formation energy, not settled: 1.24 eV with the Fermi level in mid-gap (1.24 eV at the valence-band top and 0.12 eV at the conduction-band bottom), with a chemical potential, counted from the element at 0 K, of −0.74 eV for N, in equilibrium with elemental C, solid CH₄ from the Materials Project, solid NH₄I from the Materials Project, solid (NH₄)₂S₅ from the Materials Project and solid (NH₄)₂S from OQMD. By these energies the crystal can't form from H₂, I₂ and N₂ at 1000 K and 1 bar (−0.71 eV for H, −1.06 eV for I and −1.03 eV for N), so, of the growths that its competing phases allow, the one that needs the least of those gases is taken, whether or not it is the best. These energies put the crystal 220 meV per atom above its competing phases of other formulas, so it is taken as level with them, which narrows the chemical potentials' range or fixes them.", "At a charge of −1 the defect can capture a hole from the valence-band top, which frees 1.86 eV. Its luminescence isn't settled, since its levels aren't, so these numbers are only for information. The atoms then move, by 2.7 amu^½ Å in mass-weighted distance, and give 0.29 eV to phonons, so the emission peaks at 1.57 eV. Of that relaxation, 0.05 eV is the correction for the cell's size, mostly for the ions' polarisation beyond it. The motion and its forces are only those within the cell. By the forces that set off that motion, the phonons' mean energy is 118 meV, and so the Huang–Rhys factor is 2.5. That makes the band 0.44 eV wide at half its height in the cold, and 0.44 eV at 300 K. The two states' parabolas cross 2.1 eV up, which is the classical barrier to capture without light. Any error in HSE06's gap passes into these energies.", "At a charge of +3, +2 and +1 at least one starting structure didn't settle, or rearranged the whole cell, and is left out. It didn't settle on every site, so a lower one may have been missed.", "The remaining notes are on the crystal's structure and ground state.", "Its volume ends 6% smaller than in the measured structure from which it began. The calculation leaves out thermal and zero-point expansion."]}, "run_times": {"this_property": ["Our DFT code, r²SCAN single point, 2 runs (74 atoms): 11 s (12 k-points) and 27 s (60 k-points) on 16 vCPUs (AMD EPYC).", "Our DFT code, r²SCAN single point with band energies, 3 runs (74 atoms): from 22 s (24 k-points, bands at 4 k-points) to 52 s (12 k-points, bands at 69 k-points) on 16 vCPUs, summing to 1.7 min.", "Our DFT code, HSE06 single point with band energies (74 atoms, 8 k-points, bands at 2 k-points): 7.5 min on 32 vCPUs (Intel Xeon).", "Our DFT code, r²SCAN DFPT Γ-point phonons, permittivity and Born charges with their ground state (74 atoms, 18 k-points, further k-points of its own for the field's response): 10 min on 16 vCPUs (Intel Xeon).", "pydefect, finite-size charge corrections, 8 runs: 2 to 5 s each on 4 vCPUs, summing to 23 s.", "Its runs, timed or not, include those on the perfect crystal, and any on an element, but not those behind its hull of competing phases."]}}